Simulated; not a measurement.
{"formula": "Sr2GdTaO6", "space_group": "P2_1/c", "property": "magnetic ground state among collinear orders", "method": {"name": "r²SCAN", "program": "dft", "known_error": "On compounds whose moments are Gd's in our tests, it told rightly whether a magnet has a net moment or is an antiferromagnet in 74 of 88, and gave a net moment to 14 of the 68 antiferromagnets. Its competing phases and elements may have used any of our builds. Put on one zero, their energies agreed within 0.13 meV per atom in nine of ten, but about one magnetic run in fifty ended in another state."}, "notes": ["The moments are spins alone, and a site's is that within a sphere whose radius is about 0.4 of its atom's shortest bond.", "The values with spin–orbit coupling rest on a further run, with no atom moved and the spins started along c. All the others leave it out.", "In a wide-gap oxide of Ti, V, Nb, Ta, Mo or W, the gap in r²SCAN is typically 0 to 15% below the measured edge of absorption, by our tests."], "caution": "Some of these results are doubtful; see the notes after them.", "values": {"magnetic_order": "ferromagnetic", "kind_of_order_is_decided_in_this_method": false, "net_moment_μB_per_formula_unit": 7.0, "magnetisation_T": 0.57, "site_moments_μB": {"Gd": 6.84}, "with_spin_orbit": {"sizes_of_spin_moments_μB": {"Gd": 6.81}, "net_spin_moment_μB_per_formula_unit": 6.97}, "without_it_on_the_same_k_points": {"sizes_of_spin_moments_μB": {"Gd": 6.84}, "net_spin_moment_μB_per_formula_unit": 7.0}}, "structure": {"cell": {"a": 5.831, "b": 5.932, "c": 10.119, "beta": 124.95}, "sites": [["Sr", "4e", 0.259, 0.0398, 0.7494], ["Gd", "2a", 0, 0, 0], ["Ta", "2d", 0.5, 0, 0.5], ["O", "4e", 0.1819, 0.0278, 0.2679], ["O", "4e", 0.2697, 0.6929, 0.0434], ["O", "4e", 0.3588, 0.2261, 0.0484]], "relaxed_in": "r²SCAN", "starting_structure": "a calculated one from the Materials Project"}, "ground_state": {"method": "r²SCAN", "program": "dft", "energy_above_hull_meV_per_atom": 0}, "notes_on_the_results": {"notes": ["The lowest orders that were compared lie within 1 meV per magnetic atom of each other, so in this method the crystal would order only below about 10 K, if at all, unless other pairs of spins couple more strongly.", "The magnetic order is undecided, since the lowest states are too close to rank with confidence. One of them has opposed spins and no net moment, and the values are for another.", "This is the lowest state found from eight collinear starts. The gap depends on the order: in r²SCAN and on the same k-points, another state, with opposed spins and no net moment, has a gap that is 0.14 eV wider."]}}